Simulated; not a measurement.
{"formula": "Li4Cr3V3W2O16", "space_group": "P1", "property": "electric field gradients and quadrupole couplings", "method": {"name": "r²SCAN+U (U = 1 eV on Cr, 1 eV on V and 3 eV on W)", "program": "dft", "known_error": "In our tests on 74 crystals, none a known magnet or with a U, 83 quadrupole couplings lay typically 10% from the measured ones, but small ones can be far off, and in four salts with nearly degenerate d orbitals Fe's Mössbauer splittings were mostly 1.6 to 3 times too large."}, "notes": ["The gradients are for atoms at rest. Vzz is the tensor's principal value of largest size. A coupling is the size of eQVzz/h, for the isotope's tabulated quadrupole moment Q (Stone, IAEA, INDC(NDS)-0833, 2021). A site's number counts its element's sites in the structure's order.", "Spin–orbit coupling is left out, which can move the gradients at and beside W. In our tests it moved some heavy elements' by next to nothing, and Bi's in Bi₂Se₃ by over half.", "We haven't compared a gradient at W1 and W2 with measurement, so the known error doesn't cover it.", "The gradients are those of the magnetic state, whose order, uneven filling of the orbitals or slight distortion can give a site a gradient or an asymmetry that the structure's symmetry forbids. Where it makes a site's atoms differ, the largest is given. An NQR line leaves out the hyperfine field of that order, which would split it.", "The remaining notes are on the crystal's structure and ground state.", "The gap in r²SCAN+U may be too narrow, but a U on Mo or W can also open a gap in a crystal that is really a metal.", "The magnetic orders were compared without spin–orbit coupling, which is strong on W, and can change which is lowest.", "r²SCAN+U can choose the wrong magnetic order, or give one to a crystal that really has none.", "With a U, an order of the d orbitals can distort a crystal far more than it really does."], "caution": "Some of these results are doubtful; see the notes after them.", "structure": {"cell": {"a": 5.843, "b": 5.867, "c": 9.58, "alpha": 90.19, "beta": 90.2, "gamma": 119.74}, "sites": [["Li", "1a", 0, 0, 0], ["Li", "1a", 0.0056, 0.0031, 0.5002], ["Li", "1a", 0.3334, 0.6705, 0.5913], ["Li", "1a", 0.6653, 0.3353, 0.0881], ["Cr", "1a", 0.1694, 0.8305, 0.2772], ["Cr", "1a", 0.3405, 0.1736, 0.7779], ["Cr", "1a", 0.8265, 0.6611, 0.7781], ["V", "1a", 0.1707, 0.3482, 0.2778], ["V", "1a", 0.6634, 0.8355, 0.2792], ["V", "1a", 0.8268, 0.1661, 0.7782], ["W", "1a", 0.3312, 0.6683, 0.0032], ["W", "1a", 0.6684, 0.3368, 0.5055], ["O", "1a", 0.0011, 0.9991, 0.6843], ["O", "1a", 0.0029, 0.0069, 0.1845], ["O", "1a", 0.0353, 0.5315, 0.1471], ["O", "1a", 0.1681, 0.3297, 0.8977], ["O", "1a", 0.1746, 0.8305, 0.8969], ["O", "1a", 0.3376, 0.6721, 0.3869], ["O", "1a", 0.3498, 0.1753, 0.4013], ["O", "1a", 0.4729, 0.5197, 0.1431], ["O", "1a", 0.4818, 0.9647, 0.1505], ["O", "1a", 0.5158, 0.4825, 0.6545], ["O", "1a", 0.5219, 0.0391, 0.6499], ["O", "1a", 0.6685, 0.8252, 0.8996], ["O", "1a", 0.6695, 0.3355, 0.8852], ["O", "1a", 0.8389, 0.6721, 0.3953], ["O", "1a", 0.8477, 0.1792, 0.4001], ["O", "1a", 0.9569, 0.4862, 0.6434]], "relaxed_in": "r²SCAN+U (U = 1 eV on Cr, 1 eV on V and 3 eV on W)", "starting_structure": "a calculated one from the Materials Project"}, "values": {"sites": {"Li1": {"Vzz_1e21_V_per_m2": -0.12, "asymmetry": 0.67, "isotope": "7Li", "quadrupole_coupling_size_MHz": 0.116, "highest_NQR_line_MHz": 0.062}, "Li2": {"Vzz_1e21_V_per_m2": -0.132, "asymmetry": 0.48, "isotope": "7Li", "quadrupole_coupling_size_MHz": 0.128, "highest_NQR_line_MHz": 0.066}, "Li3": {"Vzz_1e21_V_per_m2": 0.03, "asymmetry": 0.23, "isotope": "7Li", "quadrupole_coupling_size_MHz": 0.029, "highest_NQR_line_MHz": 0.014}, "Li4": {"Vzz_1e21_V_per_m2": 0.025, "asymmetry": 0.27, "isotope": "7Li", "quadrupole_coupling_size_MHz": 0.024, "highest_NQR_line_MHz": 0.012}, "Cr1": {"Vzz_1e21_V_per_m2": -4.58, "asymmetry": 0.51, "isotope": "53Cr", "quadrupole_coupling_size_MHz": 16.6, "highest_NQR_line_MHz": 8.67}, "Cr2": {"Vzz_1e21_V_per_m2": -5.1, "asymmetry": 0.51, "isotope": "53Cr", "quadrupole_coupling_size_MHz": 18.5, "highest_NQR_line_MHz": 9.65}, "Cr3": {"Vzz_1e21_V_per_m2": -4.88, "asymmetry": 0.6, "isotope": "53Cr", "quadrupole_coupling_size_MHz": 17.7, "highest_NQR_line_MHz": 9.35}, "V1": {"Vzz_1e21_V_per_m2": 5.58, "asymmetry": 0.93, "Vzz_axis": "towards a neighbouring O", "isotope": "51V", "quadrupole_coupling_size_MHz": 7.02, "highest_NQR_line_MHz": 1.37}, "V2": {"Vzz_1e21_V_per_m2": -6.21, "asymmetry": 0.9, "Vzz_axis": "at 51° to its shortest bond (to O)", "isotope": "51V", "quadrupole_coupling_size_MHz": 7.81, "highest_NQR_line_MHz": 1.53}, "V3": {"Vzz_1e21_V_per_m2": 6.59, "asymmetry": 0.73, "Vzz_axis": "at 81° to its shortest bond (to O)", "isotope": "51V", "quadrupole_coupling_size_MHz": 8.29, "highest_NQR_line_MHz": 1.67}, "W1": {"Vzz_1e21_V_per_m2": 15.7, "asymmetry": 0.93}, "W2": {"Vzz_1e21_V_per_m2": 9.64, "asymmetry": 0.84}, "O1": {"Vzz_1e21_V_per_m2": -2.97, "asymmetry": 0.93, "isotope": "17O", "quadrupole_coupling_size_MHz": 1.84, "highest_NQR_line_MHz": 0.491}, "O2": {"Vzz_1e21_V_per_m2": -2.41, "asymmetry": 0.84, "isotope": "17O", "quadrupole_coupling_size_MHz": 1.49, "highest_NQR_line_MHz": 0.404}, "O3": {"Vzz_1e21_V_per_m2": 2.31, "asymmetry": 0.75, "isotope": "17O", "quadrupole_coupling_size_MHz": 1.43, "highest_NQR_line_MHz": 0.393}, "O4": {"Vzz_1e21_V_per_m2": 4.24, "asymmetry": 0.99, "isotope": "17O", "quadrupole_coupling_size_MHz": 2.63, "highest_NQR_line_MHz": 0.696}, "O5": {"Vzz_1e21_V_per_m2": -3.09, "asymmetry": 0.43, "isotope": "17O", "quadrupole_coupling_size_MHz": 1.91, "highest_NQR_line_MHz": 0.555}, "O6": {"Vzz_1e21_V_per_m2": -1.94, "asymmetry": 0.9, "isotope": "17O", "quadrupole_coupling_size_MHz": 1.2, "highest_NQR_line_MHz": 0.323}, "O7": {"Vzz_1e21_V_per_m2": -2.67, "asymmetry": 0.64, "isotope": "17O", "quadrupole_coupling_size_MHz": 1.66, "highest_NQR_line_MHz": 0.465}, "O8": {"Vzz_1e21_V_per_m2": -1.94, "asymmetry": 0.51, "isotope": "17O", "quadrupole_coupling_size_MHz": 1.2, "highest_NQR_line_MHz": 0.344}, "O9": {"Vzz_1e21_V_per_m2": 2.62, "asymmetry": 0.77, "isotope": "17O", "quadrupole_coupling_size_MHz": 1.62, "highest_NQR_line_MHz": 0.446}, "O10": {"Vzz_1e21_V_per_m2": -2.72, "asymmetry": 0.41, "isotope": "17O", "quadrupole_coupling_size_MHz": 1.68, "highest_NQR_line_MHz": 0.49}, "O11": {"Vzz_1e21_V_per_m2": 2.41, "asymmetry": 0.93, "isotope": "17O", "quadrupole_coupling_size_MHz": 1.49, "highest_NQR_line_MHz": 0.399}, "O12": {"Vzz_1e21_V_per_m2": -4.04, "asymmetry": 0.95, "isotope": "17O", "quadrupole_coupling_size_MHz": 2.5, "highest_NQR_line_MHz": 0.668}, "O13": {"Vzz_1e21_V_per_m2": -2.42, "asymmetry": 0.88, "isotope": "17O", "quadrupole_coupling_size_MHz": 1.5, "highest_NQR_line_MHz": 0.405}, "O14": {"Vzz_1e21_V_per_m2": -4.26, "asymmetry": 0.99, "isotope": "17O", "quadrupole_coupling_size_MHz": 2.64, "highest_NQR_line_MHz": 0.699}, "O15": {"Vzz_1e21_V_per_m2": -4.14, "asymmetry": 0.98, "isotope": "17O", "quadrupole_coupling_size_MHz": 2.57, "highest_NQR_line_MHz": 0.68}, "O16": {"Vzz_1e21_V_per_m2": -1.42, "asymmetry": 0.75, "isotope": "17O", "quadrupole_coupling_size_MHz": 0.877, "highest_NQR_line_MHz": 0.242}}}, "ground_state": {"method": "r²SCAN+U", "program": "dft", "energy_above_hull_meV_per_atom": 25, "magnetic_order": "ferrimagnetic", "kind_of_order_is_decided_in_this_method": false}, "notes_on_the_results": {"notes": ["By Löwdin's projections, V1's d orbitals hold 3.31 electrons, and dxy + dx²−y² − (dxz + dyz)/2 − dz² is +0.34, with z along the axis of Vzz; V2's d orbitals hold 3.30 electrons, and dxy + dx²−y² − (dxz + dyz)/2 − dz² is −0.44, with z along the axis of Vzz; V3's d orbitals hold 3.31 electrons, and dxy + dx²−y² − (dxz + dyz)/2 − dz² is +0.37, with z along the axis of Vzz. These counts move charge from anions to cations, so they compare only between sites with like neighbours, and to about 0.03 electron. A positive imbalance makes Vzz more positive, but uneven p orbitals, which aren't counted, often outweigh it.", "Where the asymmetry is near 1, Vzz's sign and axis say little.", "The remaining notes are on the crystal's structure and ground state.", "The crystal's relaxation began in space group Cm with 28 atoms in the primitive cell, and didn't keep that symmetry.", "The lowest calculated mixture of competing phases rests on the fitted energy of W, with which that metal's compounds are usually off by 0.1 eV for each of its atoms, and seldom by over 0.3. Alloys and other metal-rich compounds of W are left out in r²SCAN+U, and one of them might lower the mixture.", "The magnetic order is undecided, since the order that was lowest in rougher runs has no final run on this structure.", "The pattern of the opposed spins is in doubt, since the order that was lowest in rougher runs seems to lack a change of structure by which the ground state gained.", "The electrons with a U may settle in several states, and this is the lowest that a search found in this cell."]}, "run_times": {"this_property": ["r²SCAN+U single point with electric field gradients (28 atoms, 168 k-points, spin-polarised): 2.4 min on 16 vCPUs (AMD EPYC).", "r²SCAN+U single point (28 atoms, 168 k-points, spin-polarised): 4.9 min on 16 vCPUs (Intel Xeon).", "Together these used 1.9 vCPU-hours."]}}